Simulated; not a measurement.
{"formula": "CaS", "space_group": "Fm-3m", "property": "relaxed structure and ground state", "method": {"name": "PBE", "program": "dft", "in_general": "The crystal is relaxed with density functional theory in a plane-wave PAW code, using PBE, a GGA functional, with spin. DFT starts from a learned potential's guess (PET-MAD or PET-OMat) where that lies near the starting structure, and from the starting structure too where the guess goes far. A few collinear magnetic orders are tried wherever a moment survives, and the relaxation keeps the starting symmetry unless such an order lowers it. All this is at 0 K, for perfectly ordered crystals, without zero-point energy, spin–orbit coupling, a Hubbard U or long-range dispersion forces."}, "structure": {"cell": {"a": 5.712}, "sites": [["Ca", "4a", 0, 0, 0], ["S", "4b", 0.5, 0.5, 0.5]], "relaxed_in": "PBE", "starting_structure": "a measured one from the Crystallography Open Database", "before_relaxation": {"space_group": "Fm-3m", "cell": {"a": 5.69}, "sites": [["Ca", "4a", 0, 0, 0], ["S", "4b", 0.5, 0.5, 0.5]]}}, "values": {"volume_Å3_per_atom": 23.3, "density_g_per_cm3": 2.57, "formation_energy_eV_per_atom": -2.171, "band_gap_eV": 2.38, "least_direct_gap_eV": 3.18, "magnetic_order": "none"}, "measured": ["Measured at an unlisted temperature: a = 5.690 Å (Wyckoff, Crystal Structures, volume 1, 1963; COD 9008606). The relaxed volume is 1.2% larger."], "notes_on_the_results": {"notes": ["Relaxed CaS: space group Fm-3m, 2 atoms in the primitive cell, 23.30 Å³ per atom, 2.57 g/cm³", "Neighbours: Ca has 6 S at 2.86 Å [CaS₆ octahedron]. S has 6 Ca at 2.86 Å.", "Formation energy: −2.171 eV per atom, from fcc Ca (space group Fm-3m) and orthorhombic S₈ (space group Fddd).", "Magnetism: no moments survive from a start with parallel spins.", "Band gap (PBE): 2.38 eV, indirect, from Γ to X. The least direct gap is 3.18 eV, at X."]}, "run_times": {"this_calculation": ["PBE single point, 2 runs (2 atoms): 1 s (6×6×6 k-mesh, spin-polarised) and 1 s (9×9×9 k-mesh) on 4 vCPUs (Intel Xeon).", "PBE relaxation (2 atoms, 6×6×6 k-mesh, 4 steps): 3 s on 4 vCPUs (Intel Xeon).", "PBE single point with band energies, 2 runs (2 atoms, 6×6×6 k-mesh): 1 s (bands at 5 k-points) and 2 s (bands at 52 k-points) on 4 vCPUs (Intel Xeon).", "Together these used 32 vCPU-seconds."]}}